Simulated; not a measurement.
{"material": "amorphous Ge₄₁Sb₇Se₂₈S₂₄", "family": "infrared chalcogenide glasses", "design": {"base": "Ge", "second": "S", "second_percent": 24, "third": "Sb", "third_percent": 7, "fourth": "Se", "fourth_percent": 28}, "nominal_atomic_percent": {"Ge": 41.0, "S": 24.0, "Sb": 7.0, "Se": 28.0}, "method": "One cell of this glass, which learned potentials quenched from the melt and DFT then relaxed. One cell's values scatter about the glass's. The melts were cooled under a load, which was chosen to bring six trial glasses near their measured densities. So fast a quench leaves more disorder than a real glass has, and the composition may really crystallise or unmix. VASP then calculated the cells in r²SCAN+rVV10 at one k-point, without spin. A cell counts as relaxed if no force is over 0.15 eV/Å. A learned potential proposes how the ions follow a strain or a field, and directions in which it slides are pinned. That can leave one cell's modulus a fifth too high. The moduli are Voigt's averages, an upper bound. Neighbours are counted within 0.4 Å of the sum of their covalent radii but not across four-membered rings, and their means are over the atoms. The mean bond length averages each kind of bond's median. The formation energy is from the elements' crystals and molecules, whose runs had their own cutoff and k-meshes, with no correction. The electrons' responses are plain r²SCAN's. The spectrum is of independent electrons on a finer mesh, with the empty bands raised by HSE06's shift. Tauc's line is fitted where α is 100,000 to 400,000 per cm. The index is at 1550 nm, from that spectrum alone. The index leaves out the defects' absorption, below the Tauc gap or under 0.25 eV in r²SCAN. A nearly gapless cell's index can be a fifth from the others'.", "check_against_measurements": {"summary": "Against measurements on chalcogenide films and glasses, this method's mean error, and its root-mean-square error in a change, were: density 3% low and 4% (32 cases, and 1 with no value); Young's modulus 14% low and 20% (32 cases); index 7% high and 11% (18 cases); dielectric constant κ 4% high and 24% (8 cases, and 2 with no value); Tauc gap 22% low and 29% (27 cases). Over amorphous materials of all sorts, they were 1% high and 2% for 50 bond lengths, and 1% high and 13% for 53 coordination numbers. Between like materials the Tauc gap did no better than predicting no change. There were too few cases to judge dielectric constant κ. No formation energy or thermal conductivity was compared.", "properties": {"density": {"bar": "met", "least_change_taken_as_resolved": "10%"}, "Young's modulus": {"bar": "missed, with an error in a change of 20%, against a bar of 13% and 44% for predicting no change", "least_change_taken_as_resolved": "22%"}, "refractive index": {"bar": "missed, with an error in a change of 11%, against a bar of 3.5% and 22% for predicting no change", "least_change_taken_as_resolved": "13%"}, "mean bond length": {"bar": "missed, with an error in a change of 2.7% among films, against a bar of 2% and 22% for predicting no change", "least_change_taken_as_resolved": "4%"}, "mean coordination number": {"bar": "missed, with an error in a change of 13% (15% among films), against a bar of 10% and 69% for predicting no change", "least_change_taken_as_resolved": "17%"}}, "failed": {"Tauc gap, between like materials": "an error in a change of 29%, against a bar of 9% and 24% for predicting no change"}}, "atoms_in_the_cell": {"Ge": 41, "S": 24, "Sb": 6, "Se": 28}, "density_g_per_cm3": 4.25, "youngs_modulus_gpa": 31.459, "mean_coordination": 2.869, "mean_bond_length_angstrom": 2.42, "formation_energy_ev_per_atom": -0.165, "bulk_modulus_gpa": 20.31, "shear_modulus_gpa": 12.666, "failures": [], "structure_from_the_learned_potential": {"cubic_cell_side_angstrom": 13.734, "positions_angstrom": {"Ge": [[2.925, 1.964, 4.327], [6.288, 0.784, 9.063], [3.075, 12.306, 5.667], [0.862, 9.933, 6.043], [7.992, 10.283, 1.479], [2.501, 5.563, 4.479], [4.824, 4.056, 7.142], [6.562, 6.525, 3.235], [4.555, 9.039, 12.447], [9.818, 10.879, 11.831], [7.857, 3.03, 11.231], [6.463, 5.065, 0.422], [7.557, 11.946, 3.409], [13.283, 13.063, 7.261], [3.684, 10.185, 10.425], [3.724, 2.918, 11.052], [10.104, 1.854, 11.331], [9.709, 8.018, 8.482], [3.174, 12.598, 12.56], [13.239, 13.224, 3.759], [7.167, 13.562, 11.381], [7.008, 9.711, 9.806], [4.578, 9.517, 4.092], [10.486, 9.487, 1.955], [11.558, 5.644, 10.964], [4.687, 10.231, 0.943], [1.576, 5.511, 7.905], [13.549, 6.559, 6.452], [10.821, 5.495, 3.356], [10.534, 13.523, 9.634], [10.279, 12.464, 5.477], [4.507, 5.101, 3.09], [7.769, 1.372, 5.668], [13.723, 9.284, 2.324], [11.025, 7.047, 1.382], [11.576, 3.54, 0.589], [2.511, 13.683, 1.837], [11.276, 5.885, 5.765], [8.405, 4.939, 3.568], [5.369, 6.683, 10.4], [0.564, 3.224, 8.222]], "S": [[2.07, 11.711, 10.856], [1.33, 3.677, 4.649], [11.55, 3.44, 2.808], [3.784, 6.965, 12.077], [3.019, 8.695, 8.896], [6.781, 8.911, 11.882], [2.551, 11.402, 0.633], [6.159, 0.303, 6.824], [8.818, 11.014, 9.836], [6.862, 7.161, 1.105], [11.76, 3.319, 10.683], [7.256, 2.861, 9.058], [11.835, 8.997, 3.701], [4.907, 3.221, 4.248], [3.424, 9.934, 5.982], [6.44, 1.798, 12.398], [9.805, 5.621, 9.285], [7.356, 8.178, 8.282], [10.373, 8.71, 12.182], [1.38, 3.346, 10.487], [3.44, 5.987, 6.531], [13.447, 0.787, 5.559], [12.181, 10.67, 0.829], [11.108, 12.668, 3.404]], "Sb": [[1.188, 7.393, 9.822], [10.437, 3.951, 7.432], [12.73, 9.263, 12.584], [2.827, 2.159, 7.154], [13.708, 1.932, 11.987], [7.816, 4.051, 6.055]], "Se": [[10.281, 5.364, 13.355], [0.907, 7.352, 4.403], [8.781, 11.996, 13.643], [11.775, 11.281, 6.875], [9.947, 0.846, 6.483], [0.113, 0.525, 1.781], [5.496, 12.278, 12.684], [8.394, 11.097, 5.496], [5.12, 11.797, 3.603], [3.472, 8.496, 2.326], [12.814, 0.696, 9.079], [10.652, 1.473, 13.647], [2.544, 1.05, 13.186], [7.586, 0.619, 3.4], [1.217, 11.537, 3.934], [1.502, 11.824, 7.703], [3.815, 1.025, 9.348], [4.077, 4.788, 9.44], [0.124, 3.833, 13.731], [4.148, 4.562, 0.815], [7.191, 5.313, 11.855], [6.464, 8.27, 4.811], [13.303, 7.263, 0.555], [5.329, 11.203, 9.048], [13.098, 8.289, 8.109], [11.747, 12.113, 11.354], [9.661, 7.565, 6.05], [7.789, 3.545, 1.69]]}}, "structure_relaxed_by_dft": {"cubic_cell_side_angstrom": 13.774, "positions_angstrom": {"Ge": [[3.026, 1.791, 4.422], [6.356, 0.82, 9.097], [3.153, 12.262, 5.872], [0.779, 9.943, 5.902], [7.978, 10.273, 1.483], [2.51, 5.419, 4.41], [4.893, 4.155, 7.152], [6.536, 6.487, 3.238], [4.497, 9.084, 12.551], [9.815, 10.911, 11.892], [7.886, 3.116, 11.256], [6.51, 5.079, 0.363], [7.539, 11.97, 3.428], [13.256, 13.045, 7.333], [3.696, 10.263, 10.51], [3.787, 2.961, 11.127], [10.145, 1.947, 11.335], [9.755, 8.005, 8.488], [3.15, 12.723, 12.596], [13.327, 13.394, 3.805], [7.237, 13.631, 11.441], [7.031, 9.685, 9.878], [4.51, 9.473, 4.122], [10.53, 9.519, 2.057], [11.647, 5.653, 10.944], [4.649, 10.323, 0.98], [1.6, 5.423, 7.931], [13.616, 6.428, 6.336], [10.849, 5.551, 3.318], [10.516, 13.591, 9.695], [10.3, 12.516, 5.482], [4.533, 4.968, 3.077], [7.778, 1.422, 5.66], [13.769, 9.422, 2.397], [11.152, 7.109, 1.351], [11.619, 3.579, 0.554], [2.528, 13.671, 2.047], [11.313, 5.863, 5.738], [8.441, 4.959, 3.523], [4.997, 6.946, 10.296], [0.583, 3.148, 8.271]], "S": [[2.071, 11.803, 10.871], [1.421, 3.498, 4.709], [11.568, 3.482, 2.781], [3.64, 7.037, 12.184], [3.049, 8.621, 9.041], [6.735, 8.957, 11.979], [2.498, 11.5, 0.616], [6.184, 0.346, 6.848], [8.849, 10.99, 9.864], [6.831, 7.172, 1.108], [11.86, 3.34, 10.71], [7.255, 2.94, 9.067], [11.908, 9.045, 3.8], [4.988, 3.061, 4.191], [3.298, 9.836, 6.017], [6.521, 1.816, 12.451], [9.884, 5.576, 9.262], [7.405, 8.104, 8.387], [10.472, 8.779, 12.267], [1.407, 3.355, 10.524], [3.412, 5.987, 6.448], [13.462, 0.798, 5.698], [12.214, 10.78, 0.922], [11.224, 12.718, 3.435]], "Sb": [[1.023, 7.432, 9.748], [10.582, 3.915, 7.455], [12.819, 9.455, 12.677], [2.923, 2.212, 7.224], [0.087, 1.909, 12.095], [7.944, 4.122, 6.054]], "Se": [[10.358, 5.454, 13.407], [0.779, 7.023, 4.152], [8.804, 12.011, 13.756], [11.698, 11.312, 6.96], [9.972, 0.866, 6.459], [0.179, 0.724, 1.872], [5.461, 12.368, 12.692], [8.429, 11.11, 5.482], [5.087, 11.776, 3.741], [3.462, 8.508, 2.291], [12.839, 0.672, 9.147], [10.71, 1.503, 13.66], [2.591, 1.163, 13.196], [7.578, 0.601, 3.395], [1.412, 11.852, 3.876], [1.356, 11.638, 7.724], [3.881, 1.05, 9.44], [3.953, 4.879, 9.392], [0.136, 3.897, 13.75], [4.207, 4.503, 0.778], [7.124, 5.352, 11.838], [6.426, 8.245, 4.826], [13.437, 7.404, 0.542], [5.349, 11.145, 9.031], [13.299, 8.394, 7.777], [11.726, 12.184, 11.406], [9.62, 7.476, 6.06], [7.876, 3.566, 1.62]]}}, "run_times": ["melt and quench on a learned NEP in LAMMPS, and an anneal on PET-MAD-S 1.6, 6 runs (99 to 101 atoms): 800 to 1,356 s each on 4 vCPUs (AMD EPYC, Intel Xeon).", "r²SCAN+rVV10 relaxation in VASP, 6 runs (99 to 101 atoms): 554 to 1,254 s each on 16 vCPUs (AMD EPYC, Intel Xeon).", "r²SCAN response to a field in VASP, 4 runs (99 to 101 atoms): 1,728 to 3,029 s each on 16 vCPUs (AMD EPYC, Intel Xeon).", "r²SCAN+rVV10 force constants in VASP, 4 runs (99 to 101 atoms): 380 to 750 s each on 16 vCPUs (AMD EPYC, Intel Xeon).", "r²SCAN+rVV10 elastic constants in VASP, 6 runs (99 to 101 atoms): 698 to 1,642 s each on 16 vCPUs (AMD EPYC, Intel Xeon).", "HSE06 levels in VASP, 4 runs (99 to 101 atoms): 178 to 205 s each on 16 vCPUs (AMD EPYC, Intel Xeon).", "r²SCAN optical spectrum in VASP, 4 runs (99 to 101 atoms): 604 to 775 s each on 16 vCPUs (AMD EPYC)."]}